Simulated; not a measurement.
{"formula": "Li3Ni2SbO6", "space_group": "C2/m", "property": "refractive index and optical absorption", "method": {"name": "r²SCAN+U by independent particles, moved to HSE06's gap, without excitons, local fields, phonons or spin–orbit coupling", "program": "dft", "known_error": "We have no test on magnets, and in our tests on 54 other crystals with direct gaps over 1.2 eV, it missed the refractive index measured below the gap by 3% on average."}, "notes": ["In a magnet one shift for all transitions is crude, and those within an ion's own shell, which colour many such crystals, are missing. If p, d or f levels of Sb form a band edge, spin–orbit coupling mixes them, which can brighten a weak or forbidden transition, though not one that parity forbids, and can shrink the spread between polarisations.", "The onsets share the error of HSE06's gap. In our tests on 44 magnetic insulators of 3d metals, HSE06 missed the measured gap, mostly an edge of absorption, by 0.7 eV on average, and was usually too wide.", "The remaining notes are on the crystal's structure and ground state.", "In our tests on oxides of divalent Mn or Ni, the gap in r²SCAN with a U was mostly too narrow, by up to 1.8 eV.", "r²SCAN+U can choose the wrong magnetic order, or give one to a crystal that really has none."], "caution": "The crystal's structure or ground state is in some doubt; see the notes after the results.", "values": {"refractive_index_at_long_wavelengths": 1.89, "electronic_permittivity": 3.59, "refractive_index_at_589_nm": 1.93, "refractive_index_at_589_nm_by_polarisation": {"perpendicular to the ab plane": 1.87, "at 18° from b": 1.95, "at 18° from a": 1.95}, "birefringence_at_long_wavelengths": 0.073, "birefringence_at_589_nm": 0.081, "abbe_number": 40, "onset_of_direct_absorption_at_1_per_μm_eV": 5.29, "onset_above_band_gap_eV": 0.58, "onset_of_direct_absorption_at_10_per_μm_eV": 5.39, "direct_absorption_at_589_nm_per_μm": 0, "efficiency_of_an_ideal_solar_cell_0.5_μm_thick_by_direct_absorption_percent": 0.0}, "structure": {"cell": {"a": 5.181, "b": 8.964, "c": 5.135, "beta": 109.74}, "sites": [["Li", "2a", 0, 0, 0], ["Li", "4g", 0, 0.3248, 0], ["Ni", "4h", 0, 0.1664, 0.5], ["Sb", "2d", 0, 0.5, 0.5], ["O", "4i", 0.2578, 0, 0.7287], ["O", "8j", 0.237, 0.3404, 0.7333]], "relaxed_in": "r²SCAN+U (U = 2.4 eV on Ni)", "starting_structure": "a measured one from the Crystallography Open Database"}, "ground_state": {"method": "r²SCAN+U", "program": "dft", "energy_above_hull_meV_per_atom": 0, "magnetic_order": "antiferromagnetic"}, "notes_on_the_results": {"notes": ["Every transition is moved up by 1.01 eV, which makes the least direct gap 4.77 eV, as in HSE06. The band gap in HSE06 is 4.71 eV, and without phonons nothing is absorbed between the two.", "The transition across r²SCAN+U's least direct gap is forbidden or nearly so: its Kane energy 2|p|²/m is under 0.01 eV. The first transition at that point whose mean Kane energy is 1 eV or more lies 0.82 eV higher.", "Direct absorption that is under 1 per μm, but can still matter in a thick piece, begins at the least direct gap of 4.77 eV.", "Some polarisation reaches 1 per μm at 5.27 eV, and at 5.36 eV all of them do, a spread of 0.09 eV. The first polarisation lies at 24° from b and the last nearly perpendicular to the ab plane, 90° apart.", "Up to 12 eV, the mean ε₂, smoothed, has 5 peaks, of which the lowest in energy and the most prominent are 1.6 at 5.5 eV, 3.3 at 7.0 eV, 2.7 at 7.9 eV and 3.7 at 11.5 eV.", "The remaining notes are on the crystal's structure and ground state.", "Learned potentials relaxed some other structures of this formula and put them higher, and DFT didn't calculate them, so one may still be lower."]}, "run_times": {"this_property": ["HSE06 single point with band energies (24 atoms, 32 k-points, bands at 5 k-points, spin-polarised): 49 s on 16 vCPUs (AMD EPYC).", "r²SCAN+U single point with independent-particle optics, 2 runs (24 atoms, 180 k-points, spin-polarised): 44 s (1 k-point for the optics, 57 empty bands) and 29 min (77 empty bands) on 16 vCPUs (AMD EPYC).", "Together these used 8.2 vCPU-hours."]}}